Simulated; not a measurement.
{"formula": "Ni4Rh", "space_group": "I4/m", "property": "electric field gradients and quadrupole couplings", "method": {"name": "r²SCAN", "program": "our DFT code", "known_error": "In our tests on 74 crystals, none a known magnet or with a U, 83 quadrupole couplings lay typically 10% from the measured ones, but small ones can be far off, and in four salts with nearly degenerate d orbitals Fe's Mössbauer splittings were mostly 1.6 to 3 times too large."}, "notes": ["The gradients are for atoms at rest. Vzz is the tensor's principal value of largest size. A coupling is the size of eQVzz/h, for the isotope's tabulated quadrupole moment Q (Stone, IAEA, INDC(NDS)-0833, 2021).", "The gradient at Ni is less sure than the known error says. In our repeats of gradients over 0.3 × 10²¹ V/m² that passed our other checks, our DFT code's and VASP's sizes differed by over a quarter at 17 of 48 sites of Ni and 12 of 44 of Ir, against 4% of all others.", "The gradients are those of the magnetic state, whose order, uneven filling of the orbitals or slight distortion can give a site a gradient or an asymmetry that the structure's symmetry forbids. Where it makes a site's atoms differ, the largest is given. An NQR line leaves out the hyperfine field of that order, which would split it.", "The remaining notes are on the crystal's structure and ground state.", "r²SCAN can give a metal moments that are too large, or that the real one lacks, and can choose the wrong order."], "caution": "Some of these results are doubtful; see the notes after them.", "values": {"sites": {"Ni": {"Vzz_1e21_V_per_m2": 0.81, "asymmetry": 0.67, "Vzz_axis": "at right angles to c", "isotope": "61Ni", "quadrupole_coupling_size_MHz": 3.19, "highest_NQR_line_MHz": 1.71}, "Rh": {"Vzz_1e21_V_per_m2": 0.57, "asymmetry": 0.0}}}, "structure": {"cell": {"a": 5.64, "c": 3.554}, "sites": [["Ni", "8h", 0.1958, 0.4017, 0], ["Rh", "2a", 0, 0, 0]], "relaxed_in": "r²SCAN", "starting_structure": "a calculated one from the Alexandria database"}, "ground_state": {"method": "r²SCAN", "program": "our DFT code", "energy_above_hull_meV_per_atom": 0, "magnetic_order": "ferromagnetic"}, "notes_on_the_results": {"notes": ["By Löwdin's projections, Ni's d orbitals hold 8.76 electrons, and dxy + dx²−y² − (dxz + dyz)/2 − dz² is 0.00, with z along the axis of Vzz. These counts move charge from anions to cations, so they compare only between sites with like neighbours, and to about 0.03 electron. A positive imbalance makes Vzz more positive, but uneven p orbitals, which aren't counted, often outweigh it.", "At Rh, a coarser mesh of k-points may change the gradient by up to a quarter, or by 0.04 × 10²¹ V/m² where it is small.", "The remaining notes are on the crystal's structure and ground state.", "The ground state leaves out spin–orbit coupling, which is strong on Rh, and can change or remove the moments, and with them the order and any gap."]}, "run_times": {"this_property": ["Our DFT code, r²SCAN single point with electric field gradients, 2 runs (5 atoms, spin-polarised): 33 s (3,072 k-points) and 87 s (8,788 k-points) on 16 vCPUs (AMD EPYC).", "Our DFT code, r²SCAN single point (5 atoms, 2,048 k-points, spin-polarised): 98 s on 4 vCPUs (AMD EPYC).", "Together these used 39 vCPU-minutes."]}}